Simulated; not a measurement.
{"material": "amorphous SiO₂/largely crystalline HfO₂ with an oxide layer of 75% Ta and 25% Sr", "family": "dipole layers between amorphous silica and largely crystalline hafnia", "design": {"dopant": "Ta", "codopant": "Sr", "share": 25}, "added_cations_1e14_per_cm2": {"Sr": 1.81, "Ta": 5.44}, "method": "Learned potentials made this structure. NEP89 quenched the two films, and PET-MAD relaxed them, and then, with every mass set to 25 u, melted the middle of the stack at 5000 K, held it at 3200 K for 4.5 ps, cooled it to 1400 K in 9 ps and then to 100 K, and relaxed it. r²SCAN at 500 eV (PAW, Γ point, dipole correction) then relaxed it for up to 12 steps, towards 0.12 eV/Å. Atoms tagged 0 stayed where the potentials put them, and those tagged 2 moved as one body. The undoped stacks' and crystalline oxides' values were calculated beforehand in the DFT code, with the same PAW files. A threshold shift is the vacuum step of a blank, which is the same stack with a layer of HfO₂, less this stack's.", "check_against_measurements": "This method missed its check: for six elements, differences between mean shifts were 0.32 V off, where 0.25 was allowed and predicting no change gives 0.44. That supports a large change's direction, and not its size. The other quantities are unchecked. Measured with Sr alone, in other stacks: the most negative of five caps of unknown dose (Kirsch et al., Applied Physics Letters, 2008), whose shifts were 0.25 to 0.6 V in size (Sivasubramani et al., VLSI Symposium 2007).", "limits": "There is no silicon channel, gate metal or fixed charge, and the layer was put at the interface by hand. The potentials have no explicit long-range electrostatics. PET-MAD's energies favour large dipoles more than r²SCAN's do, so it probably exaggerates differences between layers. The slab's free faces can set its gap. The melt's height is fixed by an assumed volume for each oxide, which the added thickness mostly repeats.", "note": "This is one small glass. Its step scatters from glass to glass by 0.6 to 1.2 V, depending on the layer, so only the mean of many is a prediction. A state's shares are as the DFT code divides it among the atoms, and another division would give other shares.", "zero_of_the_shifts": "The blank only adds HfO₂ to HfO₂, which should shift nothing, yet its vacuum step lies 0.26 ± 0.05 V from that of the stack with no layer, for an unknown cause. So the zero of these shifts is unsure by about that much, and those from the blank were mostly more negative than the measured ones.", "threshold_shift_of_all_cells_V": {"mean": -0.465, "standard_error": 0.065, "cells": 127, "mean_from_the_stack_with_no_layer": -0.205}, "r2SCAN": {"vacuum_step_hafnia_less_silica_eV": -0.248, "slab_gap_eV": 3.492, "highest_filled_state_shares": {"Si": 0.0, "O": 0.95, "Hf": 0.04, "Ta": 0.0, "Sr": 0.0}, "lowest_empty_state_shares": {"Si": 0.01, "O": 0.34, "Hf": 0.03, "Ta": 0.62, "Sr": 0.0}, "threshold_shift_V": -1.894, "largest_force_left_eV_per_angstrom": 0.711, "dopants": {"Sr": {"effective_coordination_number": 6.16, "oxygen_bond_angstrom": 2.595, "share_of_its_oxygens_on_Si": 0.62, "share_of_its_oxygens_on_Hf": 0.38}, "Ta": {"effective_coordination_number": 4.94, "oxygen_bond_angstrom": 1.943, "share_of_its_oxygens_on_Si": 0.3, "share_of_its_oxygens_on_Hf": 0.59}}, "Si_O_Si_bridges": 42, "oxygens_on_one_Si": 12, "O_O_bonds": 0}, "structure_from_the_learned_potentials": {"cell_angstrom": [10.5, 10.5, 30.0], "elements": "Si Si O O O Si O Si Si O O Si O O Si O O O O O O Si O O Si Si Si Si O O O Si O O O O Si O Si O O O O O Si O O O Si O O Si O Si O O Si O O O Si O Si O O O O O Si O Si O Hf O Hf O O O O O O O O O Hf Hf Hf Hf O O O O O O O Hf Hf Hf O O O O O Hf Hf O O O O Hf O Hf O O O Hf O Hf Hf O Hf O O Hf O O O O Hf Hf Hf O Hf O O O O O Hf O Hf O O O Ta O O Ta Ta O O O O O O O Sr O Ta O Ta Sr Ta O O O O O O", "tags": "1101001110111000010010110100001001100010000000110111110001011111001110111111111111212121212221121122212222212222121221221212122121211121211112221111111111111111111111111", "positions_angstrom": [[8.092, 5.508, 13.38], [5.757, 7.56, 9.72], [6.332, 1.3, 5.416], [3.604, 4.238, 11.856], [5.314, 8.679, 8.624], [4.929, 1.329, 6.27], [4.694, 1.845, 11.673], [7.598, 3.999, 10.744], [9.294, 8.276, 13.388], [9.841, 3.925, 7.143], [5.974, 4.028, 10.804], [8.814, 1.302, 11.822], [9.16, 6.677, 13.632], [1.359, 10.039, 5.663], [8.41, 9.022, 7.61], [3.289, 8.158, 5.843], [5.456, 6.79, 6.64], [8.128, 5.152, 11.771], [3.045, 9.826, 7.856], [9.927, 9.384, 7.181], [4.514, 6.658, 10.249], [8.284, 3.799, 7.605], [2.294, 1.532, 10.703], [7.935, 9.044, 13.954], [10.483, 0.13, 6.308], [2.564, 5.988, 14.37], [7.74, 1.018, 6.191], [6.879, 6.454, 7.334], [4.402, 2.863, 6.35], [0.426, 1.409, 7.178], [10.295, 1.317, 11.139], [3.821, 6.833, 6.622], [3.861, 0.31, 5.58], [5.548, 3.491, 13.423], [8.519, 4.301, 14.402], [8.003, 7.577, 7.005], [0.567, 2.962, 7.57], [3.082, 6.84, 8.101], [0.922, 2.371, 10.637], [7.867, 2.301, 7.177], [8.279, 9.181, 9.202], [9.19, 0.723, 5.437], [6.716, 6.516, 8.953], [3.444, 5.372, 5.996], [4.472, 10.071, 8.629], [1.948, 3.514, 6.995], [9.092, 1.144, 13.385], [4.254, 10.353, 10.174], [2.856, 9.693, 6.226], [6.608, 6.039, 13.82], [8.052, 2.641, 11.45], [3.447, 5.827, 9.294], [6.551, 8.296, 10.967], [7.993, 3.733, 15.844], [8.104, 3.951, 9.197], [0.556, 2.949, 9.188], [3.469, 4.04, 6.945], [1.537, 6.629, 15.462], [7.447, 10.14, 6.972], [0.83, 7.393, 18.427], [4.962, 3.409, 11.892], [1.037, 3.644, 11.667], [2.128, 4.853, 11.694], [1.902, 5.943, 12.872], [3.98, 4.497, 8.45], [5.157, 0.792, 7.804], [2.156, 5.538, 10.217], [7.829, 0.126, 11.276], [3.556, 0.723, 11.348], [7.414, 4.981, 6.909], [8.024, 9.104, 10.791], [9.155, 8.437, 11.716], [7.333, 6.67, 20.336], [7.562, 9.647, 18.998], [7.71, 8.522, 17.379], [1.954, 9.35, 16.593], [7.572, 6.914, 18.415], [0.871, 2.449, 15.464], [9.251, 2.422, 20.938], [4.506, 5.646, 16.932], [3.891, 3.365, 19.044], [9.361, 7.464, 20.739], [2.322, 9.61, 24.575], [9.475, 8.18, 16.539], [2.32, 2.926, 23.05], [6.528, 0.869, 18.218], [5.82, 8.174, 23.055], [0.667, 1.115, 20.438], [4.07, 6.771, 22.569], [3.384, 1.786, 14.527], [9.322, 9.606, 24.58], [7.57, 9.293, 22.762], [2.32, 1.549, 24.522], [4.452, 0.709, 18.297], [0.137, 8.814, 14.046], [4.072, 0.26, 24.147], [7.967, 0.354, 14.878], [8.805, 3.444, 19.174], [2.321, 6.8, 24.525], [0.57, 9.293, 22.759], [0.573, 6.772, 22.568], [6.873, 10.286, 16.571], [0.57, 4.043, 22.757], [5.82, 2.926, 23.05], [7.572, 0.259, 24.148], [2.318, 4.358, 24.576], [7.569, 6.773, 22.569], [7.792, 4.798, 20.099], [4.069, 1.522, 22.566], [7.571, 5.509, 24.148], [0.573, 1.521, 22.564], [9.321, 2.925, 23.049], [2.226, 2.723, 20.913], [5.822, 4.354, 24.579], [2.623, 0.336, 20.17], [4.07, 5.51, 24.15], [7.572, 1.521, 22.565], [5.396, 4.404, 18.274], [0.571, 5.509, 24.147], [9.321, 6.796, 24.522], [0.116, 1.564, 17.199], [4.071, 4.044, 22.762], [7.206, 2.323, 15.492], [9.321, 8.175, 23.054], [2.095, 8.043, 20.946], [4.074, 9.296, 22.758], [9.321, 1.545, 24.518], [8.548, 1.384, 18.813], [2.322, 8.176, 23.052], [3.999, 7.292, 20.286], [0.572, 0.26, 24.146], [5.334, 5.879, 19.626], [1.93, 4.056, 19.37], [1.966, 4.235, 17.367], [5.82, 9.604, 24.584], [5.81, 7.987, 20.96], [9.321, 4.356, 24.577], [5.647, 3.044, 21.048], [8.074, 0.591, 20.699], [9.564, 0.405, 16.043], [4.329, 1.816, 20.416], [5.822, 1.544, 24.517], [7.571, 4.044, 22.76], [5.818, 6.795, 24.525], [0.622, 6.854, 20.334], [0.102, 5.081, 19.851], [9.127, 3.44, 16.999], [0.795, 7.915, 16.624], [2.568, 3.059, 16.05], [0.744, 0.08, 18.568], [6.766, 2.946, 18.366], [2.27, 1.461, 17.231], [2.522, 5.805, 20.096], [3.243, 10.253, 12.558], [6.836, 4.817, 16.332], [4.664, 2.923, 16.399], [5.251, 8.87, 13.247], [3.605, 8.59, 18.771], [5.193, 2.157, 14.712], [9.789, 10.256, 20.891], [5.572, 6.192, 15.507], [1.212, 0.415, 13.926], [2.778, 10.256, 18.336], [0.365, 2.648, 18.987], [5.93, 0.522, 14.167], [6.044, 0.667, 20.224], [2.891, 4.468, 14.753], [6.22, 7.776, 16.059], [4.008, 6.804, 14.402]]}, "structure_after_r2SCAN": {"cell_angstrom": [10.5, 10.5, 30.0], "elements": "Si Si O O O Si O Si Si O O Si O O Si O O O O O O Si O O Si Si Si Si O O O Si O O O O Si O Si O O O O O Si O O O Si O O Si O Si O O Si O O O Si O Si O O O O O Si O Si O Hf O Hf O O O O O O O O O Hf Hf Hf Hf O O O O O O O Hf Hf Hf O O O O O Hf Hf O O O O Hf O Hf O O O Hf O Hf Hf O Hf O O Hf O O O O Hf Hf Hf O Hf O O O O O Hf O Hf O O O Ta O O Ta Ta O O O O O O O Sr O Ta O Ta Sr Ta O O O O O O", "tags": "1101001110111000010010110100001001100010000000110111110001011111001110111111111111212121212221121122212222212222121221221212122121211121211112221111111111111111111111111", "positions_angstrom": [[7.693, 5.494, 13.263], [5.741, 7.547, 9.72], [6.332, 1.3, 5.416], [3.526, 4.218, 11.575], [5.314, 8.679, 8.624], [4.929, 1.329, 6.27], [4.491, 1.735, 11.857], [7.465, 3.944, 10.686], [8.984, 8.19, 13.38], [9.841, 3.925, 7.143], [5.862, 3.649, 10.616], [8.743, 1.307, 11.793], [8.854, 6.599, 13.458], [1.359, 10.039, 5.663], [8.41, 9.022, 7.61], [3.289, 8.158, 5.843], [5.456, 6.79, 6.64], [7.664, 5.247, 11.628], [3.045, 9.826, 7.856], [9.927, 9.384, 7.181], [4.498, 6.635, 10.244], [8.284, 3.799, 7.605], [2.232, 1.456, 10.69], [7.62, 8.946, 13.863], [10.483, 0.13, 6.308], [2.27, 5.817, 14.349], [7.74, 1.018, 6.191], [6.879, 6.454, 7.334], [4.402, 2.863, 6.35], [0.426, 1.409, 7.178], [10.256, 1.278, 11.163], [3.821, 6.833, 6.622], [3.861, 0.31, 5.58], [5.328, 3.495, 13.316], [8.233, 4.186, 14.081], [8.003, 7.577, 7.005], [0.567, 2.962, 7.57], [3.082, 6.84, 8.101], [0.88, 2.327, 10.628], [7.867, 2.301, 7.177], [8.279, 9.181, 9.202], [9.19, 0.723, 5.437], [6.716, 6.516, 8.953], [3.444, 5.372, 5.996], [4.472, 10.071, 8.629], [1.948, 3.514, 6.995], [8.908, 0.945, 13.337], [4.257, 10.39, 10.158], [2.856, 9.693, 6.226], [6.264, 6.084, 13.761], [8.15, 2.748, 11.503], [3.412, 5.818, 9.294], [6.521, 8.304, 10.954], [7.677, 3.583, 15.496], [8.104, 3.951, 9.197], [0.556, 2.949, 9.188], [3.469, 4.04, 6.945], [1.153, 6.468, 15.338], [7.447, 10.14, 6.972], [0.282, 7.448, 18.132], [4.818, 3.32, 11.79], [0.975, 3.616, 11.626], [2.036, 4.843, 11.588], [1.803, 5.919, 12.766], [3.98, 4.497, 8.45], [5.157, 0.792, 7.804], [2.051, 5.584, 10.133], [7.715, 0.235, 11.114], [3.434, 0.576, 11.354], [7.414, 4.981, 6.909], [7.944, 9.172, 10.777], [9.088, 8.596, 11.763], [6.723, 6.746, 20.153], [6.983, 9.67, 18.832], [7.212, 8.529, 17.204], [1.417, 9.323, 16.357], [6.681, 7.016, 18.242], [0.501, 2.131, 15.22], [8.665, 2.504, 20.671], [4.445, 5.358, 17.17], [3.302, 3.197, 18.807], [8.797, 7.429, 20.402], [1.738, 9.689, 24.317], [8.883, 7.823, 16.385], [1.735, 3.005, 22.792], [5.941, 0.838, 17.993], [5.235, 8.254, 22.797], [0.097, 1.123, 20.222], [3.486, 6.85, 22.311], [2.866, 1.703, 14.074], [8.737, 9.685, 24.322], [6.985, 9.372, 22.504], [1.735, 1.629, 24.264], [3.896, 0.56, 18.207], [-0.193, 8.596, 14.231], [3.488, 0.339, 23.889], [7.545, 0.301, 14.725], [8.305, 3.406, 18.847], [1.736, 6.879, 24.267], [-0.014, 9.372, 22.501], [-0.011, 6.851, 22.31], [6.37, 10.247, 16.371], [-0.014, 4.122, 22.499], [5.236, 3.006, 22.792], [6.987, 0.338, 23.89], [1.733, 4.437, 24.318], [6.984, 6.852, 22.311], [7.118, 4.807, 19.6], [3.485, 1.601, 22.308], [6.986, 5.589, 23.89], [-0.012, 1.6, 22.306], [8.736, 3.004, 22.791], [1.623, 2.75, 20.663], [5.237, 4.433, 24.321], [2.04, 0.293, 20.018], [3.485, 5.589, 23.892], [6.987, 1.6, 22.307], [5.06, 4.252, 18.881], [-0.013, 5.588, 23.889], [8.736, 6.876, 24.264], [-0.372, 1.446, 16.956], [3.486, 4.123, 22.503], [6.825, 2.226, 15.112], [8.736, 8.254, 22.796], [1.51, 8.049, 20.688], [3.489, 9.375, 22.5], [8.736, 1.624, 24.26], [8.031, 1.348, 18.601], [1.737, 8.255, 22.794], [3.415, 7.334, 20.131], [-0.013, 0.339, 23.888], [4.788, 5.861, 19.999], [1.396, 4.029, 19.043], [1.47, 4.034, 17.04], [5.235, 9.683, 24.326], [5.251, 8.162, 20.708], [8.737, 4.435, 24.319], [4.997, 3.172, 20.651], [7.504, 0.606, 20.46], [9.021, 0.131, 16.018], [3.68, 1.712, 20.172], [5.237, 1.623, 24.259], [6.987, 4.123, 22.502], [5.233, 6.874, 24.266], [0.071, 6.86, 19.932], [-0.467, 5.068, 19.423], [8.761, 3.177, 16.668], [0.246, 7.885, 16.194], [2.21, 2.782, 15.851], [0.192, -0.006, 18.411], [6.291, 2.864, 18.059], [1.809, 1.317, 17.104], [1.959, 5.806, 19.759], [3.054, 9.984, 12.422], [6.744, 4.774, 16.046], [4.222, 2.415, 16.038], [5.078, 8.442, 13.325], [3.068, 8.49, 18.512], [4.715, 1.916, 14.291], [9.208, 10.282, 20.709], [5.305, 5.984, 15.646], [0.954, 0.209, 13.691], [2.192, 10.134, 18.171], [-0.152, 2.578, 18.716], [5.542, 0.275, 13.944], [5.489, 0.768, 20.054], [2.517, 4.266, 14.616], [5.767, 7.74, 15.884], [3.716, 6.549, 14.529]]}, "run_times": ["melt and quench of 2 cells with the learned potential PET-MAD, 64 runs (169 atoms): 2,132 to 3,980 s each on 4 vCPUs (AMD EPYC, Intel Xeon).", "r²SCAN relaxation, 128 runs (169 atoms): 130 to 752 s each on 16 vCPUs (AMD EPYC, Intel Xeon).", "HSE06 single point, 4 runs (169 atoms): 419 to 652 s each on 16 vCPUs (AMD EPYC)."]}